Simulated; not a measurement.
{"molecule": "NbF2Cl", "what": "How chlorodifluoroniobium ionises, takes up an electron and breaks into ions, in the gas", "formula": "ClF2Nb", "about": "Each species is calculated as one molecule in vacuum, in its lowest form found. Molecules are chosen to fill series, and some have never been made.", "series": ["The ions of MF2Cl, in the gas", "The ions of NbFₙCl, in the gas", "The ions of NbF₃₋ₙClₙ, in the gas", "The ions of NbF2Clₙ, in the gas", "Ions by the loss of F from MF2Cl, in the gas", "Ions by the loss of F from NbFₙCl, in the gas", "Ions by the loss of F from NbF₃₋ₙClₙ, in the gas", "Ions by the loss of F from NbF2Clₙ, in the gas", "Ions by the loss of Cl from MF2Cl, in the gas", "Ions by the loss of Cl from NbFₙCl, in the gas", "Ions by the loss of Cl from NbF₃₋ₙClₙ, in the gas", "Ions by the loss of Cl from NbF2Clₙ, in the gas"], "method": {"program": "PySCF 2.15.1, with density fitting. Our own code converges most of its orbitals, by direct minimisation, moves the atoms, and does some of its sums in a faster order.", "structures": "Relaxed in ωB97X-D3(BJ) and def2-TZVP (def2-SVP on C and H past 12 atoms), with core potentials beyond Kr, and with diffuse s and p functions for an anion. Differences of its forces gave the harmonic vibrations. Hirshfeld's charges and spins rest on spherical, spin-restricted Hartree–Fock atoms in their ground configurations, with fractional fillings.", "search": "A neutral's shapes, conformers and spins were searched with the learned potential OrbMol-v2, and then with DFT. Each ion was relaxed in its likely spins, first in def2-SVP, from the neutral's structure, from forms that the potential proposed and, with up to 8 atoms, from stretched and bent ones. It's the lowest form that any start reached, even if its bonds changed. Other isomers weren't searched for, and may lie lower.", "energies": "Differences of single points on those structures, with all electrons and scalar relativity (X2C), in x2c-TZVPPall with diffuse s, p and d functions (on H, x2c-TZVPall with a diffuse s). Each electronic state is the lowest found in ωB97X-D3(BJ), and the other methods start from it. Open shells are unrestricted, and so is a singlet where that was found to lower it. The main method is ωB97M-V, whose VV10 term is added after convergence, and B2GP-PLYP is a double hybrid. Each species has the spin that is lowest in ωB97M-V, unless all three other functionals put another lower. PBE0, and r²SCAN more so, tend to spread a hole or an extra electron too widely, which makes such ions too stable. An anion counts only if it holds its electron, in ωB97M-V and at its own structure, since the energy of one that doesn't depends on the basis.", "CCSD(T)": "On BHandHLYP's determinant of the same state, in x2c-QZVPPall with diffuse s to f functions (on H, x2c-TZVPPall with diffuse s and p). The empty orbitals are cut to the natural ones with fillings over about 10⁻⁴, and MP2 adds the rest. The valence is correlated, with the outer core of groups 1 to 12 and the filled d shell of groups 13 and 14. It isn't extrapolated to a complete basis.", "shared_terms": "Every method's value includes the same spin–orbit shift, from two-component X2C with Boettger's screening, in a split-valence basis, with 30% exact and 70% non-collinear Slater exchange, whose spin part is scaled where a transition metal's spin would otherwise change. In tests that scaling itself lowered a state by up to 0.14 eV (2% of an ionisation energy), and which states had it isn't recorded. The shift can also miss much of a degenerate level's lowering, which matters most in small radicals of heavy metals. Adiabatic values and thresholds are for 0 K, with the same unscaled zero-point energies. Vertical ones have none. An affinity is positive where the anion lies below the neutral.", "neutrals_whose_search_was_refined_in_PBE0-D3(BJ)_in_dft": ["NbF2"]}, "checks_against_measurements": ["On 24 measured vertical ionisation energies of transition metals' compounds (d⁰ and d¹⁰ halides and oxides, metallocenes and two carbonyls), ωB97M-V is off by a mean of 0.22 eV (2.3%), which passes the limit of 5% that was set beforehand, as do its trends. It had no case like this one, so this counts as unchecked.", "On 23 measured adiabatic ionisation energies of transition metals' compounds (small oxides, carbonyls, Cp compounds and three monofluorides), ωB97M-V is off by a mean of 0.22 eV (2.9%), which passes the limit of 5% that was set beforehand, as do its trends. It had no case like this one, so this counts as unchecked.", "On 36 measured adiabatic electron affinities of transition metals' compounds (mostly oxides and carbonyls, with only two halides), ωB97M-V is off by a mean of 0.20 eV (9.8%), which passes the limit of 12% that was set beforehand, as do its trends. It had no case like this one, so this counts as unchecked.", "On 14 measured vertical detachment energies (two thirds of them of metal halides' closed-shell anions), ωB97M-V is off by a mean of 0.13 eV (2.7%), but that is too few to judge. It gave no value for 1 more. Its mean signed error is -2.0%, and its largest is 0.22 eV. Its differences between related molecules are 17% off, and 5 of the 5 that are clearly not zero have the right sign. The other methods' mean errors are PBE0-D3(BJ) 11.1% on 14, r²SCAN-D4 15.0% on 14, B2GP-PLYP-D3(BJ) 5.4% on 14, CCSD(T) 1.2% on 14.", "On 16 measured thresholds of dissociative ionisation (of halomethanes, three hydrides and three carbonyls), ωB97M-V is off by a mean of 0.25 eV (2.1%), which passes the limit of 3% that was set beforehand, as do its trends. It had no case like this one, so this counts as unchecked.", "Vertical affinities and the other thresholds have no check of their own."], "check_of_the_search": "120 of these molecules, of up to 25 atoms, were drawn at random and calculated again from other starts, with twice the search. Of 63 main-group ones, 59 kept their ionisation energies and adiabatic affinity within 0.05 eV (about 0.5% of an ionisation energy), and in 1 a value changed by over 0.2 eV or only one search found the ion. Of 57 with a transition metal, 54 kept their ionisation energies and adiabatic affinity within 0.05 eV (about 0.5% of an ionisation energy), and in none a value changed by over 0.2 eV or only one search found the ion.", "check_in_a_second_code": "Psi4 1.11 repeated ωB97M-V's single points for 56 small molecules drawn at random, from its own first guess and with no search for the electronic state. Of 99 adiabatic ionisation energies and affinities, 88 agree within 0.02 eV (about 0.2% of an ionisation energy, or 1% of an affinity), and 9 differ by over 0.1 eV. In 8 of those Psi4's total energies are the higher, as they would be if it stopped in a higher state. The median difference is 0.3 meV. ", "doubts": ["Some of these results are doubtful; see the notes after them."], "ionisation": {"vertical_ionisation_energy": {"eV": {"ωB97M-V": 8.69, "PBE0-D3(BJ)": 8.66, "r²SCAN-D4": 8.43, "B2GP-PLYP-D3(BJ)": 8.55, "CCSD(T)": 8.59}, "agreement": "They agree on its sign, and span 0.26 eV (3% of ωB97M-V's).", "of_which_eV": {"spin–orbit": 0.0}}, "adiabatic_ionisation_energy": {"eV": {"ωB97M-V": 8.39, "PBE0-D3(BJ)": 8.34, "r²SCAN-D4": 8.18, "B2GP-PLYP-D3(BJ)": 8.29, "CCSD(T)": 8.33}, "agreement": "They agree on its sign, and span 0.21 eV (3% of ωB97M-V's).", "of_which_eV": {"zero-point": 0.02, "spin–orbit": 0.0}}, "the_ion's_relaxation_from_the_neutral's_structure_in_ωB97M-V_eV": -0.32, "the_orbital_that_is_emptied_in_ωB97M-V": {"percent_on": {"Nb 4d": 74, "Cl 3p": 17, "beyond the free atoms' filled and partly filled shells": 5}, "rms_radius_Å": 1.4, "without_that_electron_it_is_a": "doublet"}}, "attachment": {"vertical_electron_affinity": {"eV": {"ωB97M-V": 1.13, "PBE0-D3(BJ)": 1.01, "r²SCAN-D4": 1.0, "B2GP-PLYP-D3(BJ)": 1.14, "CCSD(T)": 1.21}, "agreement": "They agree on its sign, and span 0.21 eV (19% of ωB97M-V's).", "of_which_eV": {"spin–orbit": 0.0}}, "adiabatic_electron_affinity": {"eV": {"ωB97M-V": 1.29, "PBE0-D3(BJ)": 1.32, "r²SCAN-D4": 1.27, "B2GP-PLYP-D3(BJ)": 1.26, "CCSD(T)": 1.29}, "agreement": "They agree on its sign, and span 0.06 eV (5% of ωB97M-V's).", "of_which_eV": {"zero-point": 0.03, "spin–orbit": 0.0}}, "anion's_vertical_detachment_energy": {"eV": {"ωB97M-V": 1.81, "PBE0-D3(BJ)": 1.91, "r²SCAN-D4": 1.81, "B2GP-PLYP-D3(BJ)": 1.8, "CCSD(T)": 1.83}, "agreement": "They agree on its sign, and span 0.11 eV (6% of ωB97M-V's).", "of_which_eV": {"spin–orbit": -0.01}}, "the_ion's_relaxation_from_the_neutral's_structure_in_ωB97M-V_eV": -0.14, "the_extra_electron's_orbital_in_the_relaxed_anion_in_ωB97M-V": {"percent_on": {"Nb 4d": 86, "F 2p": 10, "beyond the free atoms' filled and partly filled shells": 4}, "rms_radius_Å": 1.3, "without_that_electron_it_is_a": "triplet"}}, "breaking": {"a_threshold_is": "The least energy that an electron has to bring, for two parts at rest in their lowest forms. An ion can appear later than that, since no barrier or rate of breaking is calculated, and attachment happens only at the molecule's resonances, which aren't calculated either. A negative threshold means that the step gives out energy. To break a bond into neutrals or an ion pair, an electron usually has to excite the molecule first, which can take several eV more than the energy given. Only the breaks that are listed were calculated, and another, such as one within a ligand or the loss of H2 or HX, may need less.", "breaks": [{"parts": [{"species": "NbFCl", "name": "chlorofluoroniobium", "spins": {"NbFCl": "quartet", "NbFCl⁺": "triplet", "NbFCl⁻": "triplet"}, "in_ωB97M-V_eV": {"adiabatic ionisation energy": 7.97, "adiabatic electron affinity": 1.26}}, {"species": "F", "name": "fluorine atom", "spins": {"F": "doublet", "F⁺": "triplet", "F⁻": "singlet"}, "in_ωB97M-V_eV": {"adiabatic ionisation energy": 17.43, "adiabatic electron affinity": 3.34}}], "thresholds": [{"bond dissociation energy at 0 K": "NbF2Cl → NbFCl + F", "eV": {"ωB97M-V": 5.92, "PBE0-D3(BJ)": 5.77, "r²SCAN-D4": 5.92, "B2GP-PLYP-D3(BJ)": 5.87, "CCSD(T)": 5.86}, "agreement": "They agree on its sign, and span 0.15 eV (3% of ωB97M-V's).", "of_which_eV": {"zero-point": -0.06, "spin–orbit": 0.0}}, {"dissociative ionisation": "e⁻ + NbF2Cl → NbFCl⁺ + F + 2 e⁻", "eV": {"ωB97M-V": 13.89, "PBE0-D3(BJ)": 13.86, "r²SCAN-D4": 14.09, "B2GP-PLYP-D3(BJ)": 13.95, "CCSD(T)": 14.04}, "agreement": "They agree on its sign, and span 0.23 eV (2% of ωB97M-V's).", "of_which_eV": {"zero-point": -0.05, "spin–orbit": 0.0}, "dissociation_energy_of_NbF2Cl⁺_into_these_in_ωB97M-V_eV": 5.5}, {"dissociative ionisation": "e⁻ + NbF2Cl → NbFCl + F⁺ + 2 e⁻", "eV": {"ωB97M-V": 23.35, "PBE0-D3(BJ)": 23.2, "r²SCAN-D4": 23.44, "B2GP-PLYP-D3(BJ)": 23.24, "CCSD(T)": 23.19}, "agreement": "They agree on its sign, and span 0.25 eV (1% of ωB97M-V's).", "of_which_eV": {"zero-point": -0.06, "spin–orbit": 0.0}, "dissociation_energy_of_NbF2Cl⁺_into_these_in_ωB97M-V_eV": 14.96}, {"dissociative attachment": "e⁻ + NbF2Cl → NbFCl⁻ + F", "eV": {"ωB97M-V": 4.66, "PBE0-D3(BJ)": 4.84, "r²SCAN-D4": 5.12, "B2GP-PLYP-D3(BJ)": 4.73, "CCSD(T)": 4.63}, "agreement": "They agree on its sign, and span 0.49 eV (11% of ωB97M-V's).", "of_which_eV": {"zero-point": -0.07, "spin–orbit": -0.01}, "dissociation_energy_of_NbF2Cl⁻_into_these_in_ωB97M-V_eV": 5.95}, {"dissociative attachment": "e⁻ + NbF2Cl → NbFCl + F⁻", "eV": {"ωB97M-V": 2.58, "PBE0-D3(BJ)": 2.55, "r²SCAN-D4": 2.63, "B2GP-PLYP-D3(BJ)": 2.51, "CCSD(T)": 2.52}, "agreement": "They agree on its sign, and span 0.12 eV (5% of ωB97M-V's).", "of_which_eV": {"zero-point": -0.06, "spin–orbit": 0.0}, "dissociation_energy_of_NbF2Cl⁻_into_these_in_ωB97M-V_eV": 3.88}, {"ion pair": "e⁻ + NbF2Cl → NbFCl⁺ + F⁻ + e⁻", "eV": {"ωB97M-V": 10.56, "PBE0-D3(BJ)": 10.64, "r²SCAN-D4": 10.8, "B2GP-PLYP-D3(BJ)": 10.59, "CCSD(T)": 10.69}, "agreement": "They agree on its sign, and span 0.24 eV (2% of ωB97M-V's).", "of_which_eV": {"zero-point": -0.05, "spin–orbit": 0.0}}]}, {"parts": [{"species": "NbF2", "name": "niobium difluoride", "spins": {"NbF2": "quartet", "NbF2⁺": "triplet", "NbF2⁻": "triplet"}, "in_ωB97M-V_eV": {"adiabatic ionisation energy": 7.93, "adiabatic electron affinity": 1.11}}, {"species": "Cl", "name": "chlorine atom", "spins": {"Cl": "doublet", "Cl⁺": "triplet", "Cl⁻": "singlet"}, "in_ωB97M-V_eV": {"adiabatic ionisation energy": 12.99, "adiabatic electron affinity": 3.59}}], "thresholds": [{"bond dissociation energy at 0 K": "NbF2Cl → NbF2 + Cl", "eV": {"ωB97M-V": 4.43, "PBE0-D3(BJ)": 4.36, "r²SCAN-D4": 4.44, "B2GP-PLYP-D3(BJ)": 4.38, "CCSD(T)": 4.33}, "agreement": "They agree on its sign, and span 0.11 eV (2% of ωB97M-V's).", "of_which_eV": {"zero-point": -0.05, "spin–orbit": -0.04}}, {"dissociative ionisation": "e⁻ + NbF2Cl → NbF2⁺ + Cl + 2 e⁻", "eV": {"ωB97M-V": 12.35, "PBE0-D3(BJ)": 12.48, "r²SCAN-D4": 12.72, "B2GP-PLYP-D3(BJ)": 12.46, "CCSD(T)": 12.5}, "agreement": "They agree on its sign, and span 0.37 eV (3% of ωB97M-V's).", "of_which_eV": {"zero-point": -0.03, "spin–orbit": -0.04}, "dissociation_energy_of_NbF2Cl⁺_into_these_in_ωB97M-V_eV": 3.97}, {"dissociative ionisation": "e⁻ + NbF2Cl → NbF2 + Cl⁺ + 2 e⁻", "eV": {"ωB97M-V": 17.41, "PBE0-D3(BJ)": 17.34, "r²SCAN-D4": 17.46, "B2GP-PLYP-D3(BJ)": 17.26, "CCSD(T)": 17.23}, "agreement": "They agree on its sign, and span 0.23 eV (1% of ωB97M-V's).", "of_which_eV": {"zero-point": -0.05, "spin–orbit": -0.01}, "dissociation_energy_of_NbF2Cl⁺_into_these_in_ωB97M-V_eV": 9.03}, {"dissociative attachment": "e⁻ + NbF2Cl → NbF2⁻ + Cl", "eV": {"ωB97M-V": 3.32, "PBE0-D3(BJ)": 3.55, "r²SCAN-D4": 3.73, "B2GP-PLYP-D3(BJ)": 3.37, "CCSD(T)": 3.23}, "agreement": "They agree on its sign, and span 0.50 eV (15% of ωB97M-V's).", "of_which_eV": {"zero-point": -0.05, "spin–orbit": -0.04}, "dissociation_energy_of_NbF2Cl⁻_into_these_in_ωB97M-V_eV": 4.61}, {"dissociative attachment": "e⁻ + NbF2Cl → NbF2 + Cl⁻", "eV": {"ωB97M-V": 0.84, "PBE0-D3(BJ)": 0.85, "r²SCAN-D4": 0.86, "B2GP-PLYP-D3(BJ)": 0.87, "CCSD(T)": 0.81}, "agreement": "They agree on its sign, and span 0.06 eV (7% of ωB97M-V's).", "of_which_eV": {"zero-point": -0.05, "spin–orbit": 0.0}, "dissociation_energy_of_NbF2Cl⁻_into_these_in_ωB97M-V_eV": 2.13}, {"ion pair": "e⁻ + NbF2Cl → NbF2⁺ + Cl⁻ + e⁻", "eV": {"ωB97M-V": 8.77, "PBE0-D3(BJ)": 8.96, "r²SCAN-D4": 9.15, "B2GP-PLYP-D3(BJ)": 8.95, "CCSD(T)": 8.97}, "agreement": "They agree on its sign, and span 0.38 eV (4% of ωB97M-V's).", "of_which_eV": {"zero-point": -0.03, "spin–orbit": 0.0}}]}], "notes": ["In ωB97M-V the lowest dissociative ionisation here is e⁻ + NbF2Cl → NbF2⁺ + Cl + 2 e⁻, at 12.35 eV. It's the lowest in the other methods too.", "In ωB97M-V the lowest dissociative attachment here is e⁻ + NbF2Cl → NbF2 + Cl⁻, at 0.84 eV. It's the lowest in the other methods too."]}, "structures": [{"species": "NbF2Cl", "spin": "triplet", "⟨S²⟩_in_ωB97M-V": 2.0, "spins_relaxed": ["singlet", "triplet"], "electronic_energies_of_other_low_spins_over_this_one_eV": {"singlet": {"ωB97M-V": 0.19, "PBE0-D3(BJ)": 0.24, "r²SCAN-D4": 0.16, "B2GP-PLYP-D3(BJ)": 0.21, "note": "This is a mixture of spins (⟨S²⟩ is 0.75 in ωB97M-V), so the pure singlet's gap may differ much."}}, "starts_relaxed": {"by the learned potential": 34, "by DFT": 10}, "in_ωB97X-D3(BJ)": {"parts": [{"part": "Nb", "count": 1, "Hirshfeld_charge_e": 0.78, "Hirshfeld_spin": 1.85}, {"part": "F", "count": 2, "distances_Å": {"Nb–F": 1.861}, "Hirshfeld_charge_e": -0.26, "Hirshfeld_spin": 0.02}, {"part": "Cl", "count": 1, "distances_Å": {"Nb–Cl": 2.305}, "Hirshfeld_charge_e": -0.25, "Hirshfeld_spin": 0.11}], "angles_degrees": {"Cl–Nb–F": [113], "F–Nb–F": [134]}, "zero_point_energy_eV": 0.134, "harmonic_wavenumbers_cm⁻¹": "107 115 168 417 676 682", "atoms_Å": "Nb 0.000 0.000 0.000; F 0.632 -1.742 0.172; F -1.612 0.749 -0.554; Cl 1.565 1.579 0.610"}}, {"species": "NbF2Cl⁺", "spin": "doublet", "⟨S²⟩_in_ωB97M-V": 0.75, "spins_relaxed": ["doublet", "quartet"], "starts_relaxed": {"by the learned potential": 24, "by DFT": 9}, "in_ωB97X-D3(BJ)": {"parts": [{"part": "Nb", "count": 1, "Hirshfeld_charge_e": 1.23, "Hirshfeld_spin": 0.96}, {"part": "F", "count": 2, "distances_Å": {"Nb–F": 1.8}, "Hirshfeld_charge_e": -0.14, "Hirshfeld_spin": 0.01}, {"part": "Cl", "count": 1, "distances_Å": {"Nb–Cl": 2.185}, "Hirshfeld_charge_e": 0.04, "Hirshfeld_spin": 0.01}], "angles_degrees": {"Cl–Nb–F": [116], "F–Nb–F": [122]}, "zero_point_energy_eV": 0.154, "harmonic_wavenumbers_cm⁻¹": "69 144 180 512 783 805", "atoms_Å": "Nb 0.000 0.000 0.000; F 0.090 -1.613 0.794; F -1.568 0.697 -0.542; Cl 1.547 1.437 0.565"}}, {"species": "NbF2Cl⁻", "spin": "quartet", "⟨S²⟩_in_ωB97M-V": 3.75, "spins_relaxed": ["doublet", "quartet"], "electronic_energies_of_other_low_spins_over_this_one_eV": {"doublet": {"ωB97M-V": 0.07, "PBE0-D3(BJ)": 0.26, "r²SCAN-D4": 0.17, "B2GP-PLYP-D3(BJ)": 0.07}}, "starts_relaxed": {"by the learned potential": 40, "by DFT": 16}, "in_ωB97X-D3(BJ)": {"parts": [{"part": "Nb", "count": 1, "Hirshfeld_charge_e": 0.25, "Hirshfeld_spin": 2.75}, {"part": "F", "count": 2, "distances_Å": {"Nb–F": 1.972}, "Hirshfeld_charge_e": -0.4, "Hirshfeld_spin": 0.07}, {"part": "Cl", "count": 1, "distances_Å": {"Nb–Cl": 2.431}, "Hirshfeld_charge_e": -0.45, "Hirshfeld_spin": 0.1}], "angles_degrees": {"Cl–Nb–F": [122], "F–Nb–F": [115]}, "zero_point_energy_eV": 0.107, "harmonic_wavenumbers_cm⁻¹": "81 93 135 322 549 554", "atoms_Å": "Nb 0.000 0.000 0.000; F 0.405 -1.929 0.060; F -1.812 0.460 -0.628; Cl 1.622 1.691 0.650"}}], "notes_on_the_results": {"doubts": ["The doublet of NbF2Cl⁻ lies too close to its quartet to be sure of its spin.", "The methods disagree on the spin of NbFCl⁻: the quintet is lower in PBE0-D3(BJ) and r²SCAN-D4, by up to 0.17 eV. The relaxed NbFCl⁻ is taken as the triplet in every method."]}, "run_times": ["search over shapes, conformers and spins, with the learned potential OrbMol-v2, 2 runs (3 to 4 atoms): 13 to 14 s each on 4 vCPUs (AMD EPYC).", "ωB97X-D3(BJ) relaxations of a neutral species, with its vibrations, and its single points in four functionals and with spin–orbit coupling, and its ions at that structure, its Hartree–Fock orbitals and its dipole in small fields, in PySCF, 5 runs (1 to 4 atoms): 14 to 674 s each on 4 vCPUs (AMD EPYC).", "CCSD(T) in a quadruple-zeta basis, in PySCF, 6 runs (4 atoms): 229 to 497 s each on 16 vCPUs (AMD EPYC).", "search over the ions' shapes, conformers and spins, with the learned potential OrbMol-v2, 3 runs (3 to 4 atoms): 22 to 28 s each on 4 vCPUs (AMD EPYC).", "ωB97X-D3(BJ) relaxations of a cation, with its vibrations, and its single points in four functionals and with spin–orbit coupling, in PySCF, 5 runs (1 to 4 atoms): 10 to 335 s each on 4 vCPUs (AMD EPYC).", "ωB97X-D3(BJ) relaxations of an anion, with its vibrations, and its single points in four functionals and with spin–orbit coupling, in PySCF, 5 runs (1 to 4 atoms): 13 to 754 s each on 4 vCPUs (AMD EPYC, Intel Xeon).", "CCSD(T) in a quadruple-zeta basis, in PySCF, 12 runs (3 atoms): 88 to 354 s each on 8 vCPUs (AMD EPYC).", "CCSD(T) in a quadruple-zeta basis, in PySCF, 6 runs (1 atoms): 6 to 10 s each on 4 vCPUs (AMD EPYC)."]}